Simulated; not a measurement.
{"formula": "Fe2CoAl", "space_group": "Immm", "property": "plasma frequency and Fermi velocity", "method": {"name": "r²SCAN", "program": "The DFT code and BoltzTraP2 26.3.1", "known_error": "In our tests on 28 metals, its plasma frequencies missed the measured ones by 13% in the median and were mostly too high, most of all in the magnets Fe and FeSn, at 1.7 and 2.6 times the measured."}, "notes": ["BoltzTraP2 interpolated the bands from 4847 irreducible k-points. The sums over the Fermi surface are at 300 K, without spin–orbit coupling. The plasma frequency is Drude's, unscreened. All electrons are taken to have one mean free path λ, which isn't calculated. Correlations that make electrons heavier are left out.", "These are the figures of the magnetic order that is given, and can change much with that order.", "The remaining notes are on the crystal's structure and ground state.", "r²SCAN puts the magnetic metals Cr, Fe and Co too low in energy beside many of their compounds, so one that has been made can seem unstable, most of all where that element is among its competing phases.", "r²SCAN can give a metal moments that are too large, or that the real one lacks, and can choose the wrong order."], "values": {"plasma_frequency_eV": 6.01, "rms_fermi_velocity_1e5_m_per_s": 5.38, "resistivity_times_mean_free_path_1e-16_ohm_m2": 8.79, "lowest_plasma_frequency_eV": 5.62, "highest_plasma_frequency_eV": 6.34, "resistivity_times_mean_free_path_along_best_axis_1e-16_ohm_m2": 7.2, "resistivity_times_mean_free_path_along_worst_axis_1e-16_ohm_m2": 13.1, "spin_polarisation_of_current_percent": 58}, "structure": {"cell": {"a": 2.912, "b": 3.996, "c": 8.152}, "sites": [["Fe", "4i", 0, 0, 0.2376], ["Co", "2b", 0, 0.5, 0.5], ["Al", "2d", 0.5, 0, 0.5]], "relaxed_in": "r²SCAN", "starting_structure": "a calculated one from the Alexandria database"}, "ground_state": {"method": "r²SCAN", "program": "dft", "energy_above_hull_meV_per_atom": 51, "magnetic_order": "ferromagnetic"}, "notes_on_the_results": {"notes": ["The plasma frequency is 6.34 eV along b, 6.04 along a and 5.62 along c, with a root mean square of 6.01.", "The resistivity times λ is 7.20 × 10⁻¹⁶ Ω m² along b, 7.92 along a and 13.1 along c, with a harmonic mean of 8.79.", "The mean plasma frequency is 5.34 eV for the majority spin and 2.74 eV for the minority spin, which add in squares. In these sums the two spins have 0.17 and 0.40 states per eV and atom, with root-mean-square velocities of 8.78 and 2.93 × 10⁵ m/s. With one relaxation time, the current's spin polarisation is 58%, in favour of the majority spin."]}, "run_times": {"this_property": ["r²SCAN single point with band energies, 12 runs (4 atoms, 4,320 k-points, spin-polarised): from 14 s (bands at 249 k-points) to 23 s (bands at 320 k-points) on 16 vCPUs (AMD EPYC), summing to 3.6 min.", "BoltzTraP2, band interpolation and Boltzmann transport, 3 runs (4 atoms, 7 bands): from 15 s (249 irreducible k-points) to 25 s (1,737 irreducible k-points) on 4 vCPUs (AMD EPYC), summing to 58 s.", "BoltzTraP2, band interpolation and Boltzmann transport (4 atoms, 7 bands, 4,847 irreducible k-points): 76 s on 32 vCPUs (Intel Xeon).", "Together these used 1.7 vCPU-hours."]}}